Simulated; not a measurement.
{"formula": "CaNiCN", "space_group": "P4/nmm", "property": "plasma frequency and Fermi velocity", "method": {"name": "r²SCAN", "program": "The DFT code and BoltzTraP2 26.3.1", "known_error": "In our tests on 28 metals, its plasma frequencies missed the measured ones by 13% in the median and were mostly too high, most of all in the magnets Fe and FeSn, at 1.7 and 2.6 times the measured."}, "notes": ["BoltzTraP2 interpolated the bands from 544 irreducible k-points. The sums over the Fermi surface are at 300 K, without spin–orbit coupling. The plasma frequency is Drude's, unscreened. All electrons are taken to have one mean free path λ, which isn't calculated. Correlations that make electrons heavier are left out."], "values": {"plasma_frequency_eV": 3.14, "rms_fermi_velocity_1e5_m_per_s": 3.61, "resistivity_times_mean_free_path_1e-16_ohm_m2": 19.1, "lowest_plasma_frequency_eV": 2.6, "highest_plasma_frequency_eV": 3.38, "resistivity_times_mean_free_path_along_best_axis_1e-16_ohm_m2": 17.3, "resistivity_times_mean_free_path_along_worst_axis_1e-16_ohm_m2": 24.2}, "structure": {"origin_choice": 2, "cell": {"a": 3.443, "c": 7.416}, "sites": [["Ca", "2c", 0.25, 0.25, 0.3358], ["Ni", "2a", 0.75, 0.25, 0], ["C", "2c", 0.25, 0.25, 0.8399], ["N", "2c", 0.25, 0.25, 0.6613]], "relaxed_in": "r²SCAN", "starting_structure": "a calculated one from the Alexandria database"}, "ground_state": {"method": "r²SCAN", "program": "dft", "energy_above_hull_meV_per_atom": 45, "magnetic_order": "none"}, "notes_on_the_results": {"notes": ["The plasma frequency is 3.38 eV in the ab plane and 2.60 along c, with a root mean square of 3.14. On their own k-mesh, these sums have 0.32 states per eV and atom at the Fermi level.", "The resistivity times λ is 17.3 × 10⁻¹⁶ Ω m² in the ab plane and 24.2 along c, with a harmonic mean of 19.1."]}, "run_times": {"this_property": ["r²SCAN single point with band energies, 2 runs (8 atoms, 486 k-points): 11 s (bands at 92 k-points) and 15 s (bands at 228 k-points) on 4 vCPUs (AMD EPYC).", "r²SCAN single point with band energies, 3 runs (8 atoms, 486 k-points): from 6 s to 11 s (both of those: bands at 320 k-points) on 16 vCPUs (AMD EPYC), summing to 25 s.", "BoltzTraP2, band interpolation and Boltzmann transport, 3 runs (8 atoms, 3 bands): from 3 s (228 irreducible k-points) to 5 s (544 irreducible k-points) on 4 vCPUs, summing to 12 s.", "Together these used 9.2 vCPU-minutes."]}}